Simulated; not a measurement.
{"formula": "Mo2Co6P3", "space_group": "Pmmn", "property": "Bader charges", "method": {"name": "r²SCAN, with Bader's analysis of the density", "program": "our DFT code", "known_error": "In our tests on over 100 crystals, our DFT code's and VASP's mean charges of an element differed by 0.01 e in the median, and by about 0.3 e at most, in perchlorates, where our DFT code's match a calculation with all the electrons."}, "notes": ["Sites are numbered by element in the order of the structure's list, and are given only where an element's atoms differ by 0.05 e or more.", "A Bader charge is not an oxidation state: in a salt it's usually smaller, and in an alloy it also counts how the atoms share the space.", "Our own script averages the atoms' charges, and gives any maximum of the density on a bond between two like atoms of a non-metal or metalloid to those atoms.", "Electrons between the atoms, as in an electride, count as an atom's unless the density has a maximum there.", "The remaining notes are on the crystal's structure and ground state.", "r²SCAN puts the magnetic metals Cr, Fe and Co too low in energy beside many of their compounds, so one that has been made can seem unstable, most of all where that element is among its competing phases.", "r²SCAN can give a metal moments that are too large, or that the real one lacks, and can choose the wrong order."], "structure": {"origin_choice": 2, "cell": {"a": 3.502, "b": 12.662, "c": 5.676}, "sites": [["Mo", "4e", 0.25, 0.0792, 0.1163], ["Co", "2a", 0.25, 0.25, 0.7128], ["Co", "2b", 0.25, 0.75, 0.9449], ["Co", "4e", 0.25, 0.0403, 0.6233], ["Co", "4e", 0.25, 0.6512, 0.5571], ["P", "2a", 0.25, 0.25, 0.3127], ["P", "4e", 0.25, 0.6157, 0.1832]], "relaxed_in": "r²SCAN", "starting_structure": "a guess, made by putting other elements into another crystal's structure, and relaxing or resizing it with learned potentials"}, "values": {"mean_charges_e": {"Mo": 0.82, "Co": 0.11, "P": -0.76}, "charges_of_unlike_sites_e": {"Co1": 0.41, "Co2": 0.03, "Co3": 0.06, "Co4": 0.03, "P1": -0.7, "P2": -0.79}, "mean_basin_volumes_Å3": {"Mo": 13.2, "Co": 10.1, "P": 12.9}}, "ground_state": {"method": "r²SCAN", "program": "our DFT code", "energy_above_hull_meV_per_atom": 94, "magnetic_order": "ferromagnetic"}, "run_times": {"this_property": ["Our DFT code, r²SCAN single point with Bader charges (22 atoms, 360 k-points, spin-polarised): 85 s on 16 vCPUs (AMD EPYC)."]}}